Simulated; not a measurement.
{"formula": "MgB2C2", "space_group": "Cmce", "property": "core-level binding energy in X-ray photoemission", "of": {"line": "B 1s"}, "method": {"name": "HSE06 without the valence electrons' spin–orbit coupling, with a core electron taken out of one atom in a supercell of 80 atoms, and the valence electrons relaxed (ΔSCF)", "program": "dft", "known_error": "In our tests without moments, this calculation in HSE06 missed 25 measured lines of B to Ti by 0.45 eV on average, mostly on the low side."}, "notes": ["The hole leaves the supercell charged. The DFT code adds 0.28 eV for its periodic images, with the electrons' permittivity of 5.7 to 9.8 that it gives in r²SCAN.", "Counted from the valence band's top, an energy tells as much of that top as of the atom's charge, and a spectrum that is counted from the Fermi level would lie higher.", "The sites of B are numbered as the structure lists them, and a value without a site is the mean over its atoms.", "The energies are the calculation's own, with no measured line to set their scale. In the supercell, the DFT code's search for a lower state of the electrons was off. Satellites, vibrations and surfaces are left out.", "The remaining notes are on the crystal's structure and ground state.", "The gap in r²SCAN is typically 20 to 30% too narrow, by our tests."], "structure": {"cell": {"a": 10.881, "b": 9.429, "c": 7.413}, "sites": [["Mg", "8d", 0.1523, 0, 0], ["Mg", "8f", 0, 0.221, 0.4893], ["B", "8e", 0.25, 0.0941, 0.25], ["B", "8f", 0, 0.0883, 0.2242], ["B", "16g", 0.1278, 0.1592, 0.7448], ["C", "8e", 0.25, 0.4267, 0.25], ["C", "8f", 0, 0.0795, 0.7696], ["C", "16g", 0.1245, 0.1746, 0.2238]], "relaxed_in": "r²SCAN", "starting_structure": "a calculated one from the Materials Project"}, "values": {"binding_energy_from_the_valence_band_top_eV": 186.65, "binding_energy_from_the_valence_band_top_by_site_eV": {"B1": 186.57, "B2": 186.78, "B3": 186.63}, "counted_from": "the valence band's top"}, "ground_state": {"method": "r²SCAN", "program": "dft", "energy_above_hull_meV_per_atom": 0, "magnetic_order": "none"}, "notes_on_the_results": {"notes": ["The same calculation in plain r²SCAN gives a mean of 187.44 eV. Part of that difference is the core's own, and alike in all of the element's crystals."]}, "run_times": {"this_property": ["HSE06 single point (40 atoms, 32 k-points): 33 s on 16 vCPUs (AMD EPYC).", "r²SCAN DFPT permittivity and Born charges with their ground state (40 atoms, 48 k-points, further k-points of its own for the field's response): 88 s on 16 vCPUs (AMD EPYC).", "pydefect, image-charge correction: 2 s on 4 vCPUs (AMD EPYC).", "HSE06 ΔSCF core-level binding energy from a ground state and a spin-polarised core-hole run, 3 runs (80 atoms, 16 k-points): 17 to 35 min each on 32 vCPUs (AMD EPYC), summing to 73 min.", "r²SCAN single point (40 atoms, 32 k-points): 12 s on 4 vCPUs (AMD EPYC).", "r²SCAN ΔSCF core-level binding energy from a ground state and a spin-polarised core-hole run, 3 runs (80 atoms, 16 k-points): 77 s to 2.4 min each on 16 vCPUs, summing to 5.7 min.", "Together these used 41 vCPU-hours."]}}